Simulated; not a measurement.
{"formula": "Cu3Ag", "space_group": "P4/nmm", "property": "Bader charges", "method": {"name": "r²SCAN, with Bader's analysis of the density", "program": "our DFT code", "known_error": "In our tests on over 100 crystals, our DFT code's and VASP's mean charges of an element differed by 0.01 e in the median, and by about 0.3 e at most, in perchlorates, where our DFT code's match a calculation with all the electrons."}, "notes": ["Sites are numbered by element in the order of the structure's list, and are given only where an element's atoms differ by 0.05 e or more.", "A Bader charge is not an oxidation state: in a salt it's usually smaller, and in an alloy it also counts how the atoms share the space.", "Our own script averages the atoms' charges, and gives any maximum of the density on a bond between two like atoms of a non-metal or metalloid to those atoms.", "Electrons between the atoms, as in an electride, count as an atom's unless the density has a maximum there."], "caution": "The crystal's structure or ground state is in some doubt; see the notes after the results.", "structure": {"origin_choice": 2, "cell": {"a": 2.719, "c": 14.004}, "sites": [["Cu", "2c", 0.25, 0.25, 0.0561], ["Cu", "2c", 0.25, 0.25, 0.3312], ["Cu", "2c", 0.25, 0.25, 0.5561], ["Ag", "2c", 0.25, 0.25, 0.8064]], "relaxed_in": "r²SCAN", "starting_structure": "a calculated one from the Open Quantum Materials Database"}, "values": {"mean_charges_e": {"Cu": 0.03, "Ag": -0.09}, "charges_of_unlike_sites_e": {"Cu1": 0.05, "Cu2": 0.05, "Cu3": -0.01}, "mean_basin_volumes_Å3": {"Cu": 12.0, "Ag": 15.8}}, "ground_state": {"method": "r²SCAN", "program": "our DFT code", "energy_above_hull_meV_per_atom": 81, "magnetic_order": "none"}, "notes_on_the_results": {"notes": ["The remaining notes are on the crystal's structure and ground state.", "Another structure of this formula, one from OQMD in space group P4/nmm too but with its atoms arranged differently, lies 23 meV per atom below the crystal."]}, "run_times": {"this_property": ["Our DFT code, r²SCAN single point with Bader charges (8 atoms, 900 k-points): 26 s on 4 vCPUs (AMD EPYC)."]}}